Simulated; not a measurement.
{"formula": "InP", "space_group": "F-43m", "property": "point defect", "of": {"defect": "Ru on In's site"}, "method": {"name": "r²SCAN+rVV10 supercell at one k-point, searched from several starting structures in PBEsol, corrected for its size, and set against HSE06's band edges, with the energies of the states that are stable or nearly so from a larger supercell of 128 atoms", "program": "VASP 6.6.1, with our DFT code for the band edges and the permittivity, and pydefect 0.10.1 for the correction", "known_error": "This sort of defect wasn't checked systematically, but donors' levels deeper than 0.1 eV were 0.4 eV from measured ones on average, and anion vacancies' 0.6 eV; formation energies were 0.5 eV off for Schottky and Frenkel pairs, nearly all in halides, and a like calculation of neutral oxygen vacancies was 0.8 eV off; those tests had no larger supercell."}, "notes": ["Charges from +1 to −3 were calculated, in a supercell of 54 atoms whose images lie 12.5 Å apart. There, at one mean-value k-point, away from Γ, VASP relaxed 16 defect structures with PBEsol, and then, with r²SCAN+rVV10, the best at each charge that the defect held. A relaxation stops, often at its first step in the second functional, once it is predicted to gain under 4 meV more in the first or 8 meV in the second, and that gain is counted. One that runs out of steps may have up to 50 meV left. The size correction (after Kumagai and Oba) uses a static permittivity of 12.5.", "Where Ru has a partly filled d or f shell, its levels are less sure, since r²SCAN misplaces such a shell.", "Only the nearest neighbours are listed, so longer bonds may be left out."], "caution": "Some of these results are doubtful; see the notes after them.", "values": {"host_band_gap_eV": 1.42, "stable_charges": [1, 0, -1], "transition_levels": [{"charges": "+1/0", "above_valence_band_eV": 0.79, "below_conduction_band_eV": 0.63}, {"charges": "0/-1", "above_valence_band_eV": 1.28, "below_conduction_band_eV": 0.14}], "formation_energy_with_fermi_level_at_valence_band_top_eV": {"+1": 1.76, "0": 2.54, "-1": 3.82, "-2": 5.66}, "formation_energy_with_fermi_level_in_mid_gap_eV": 2.46, "growth_for_these_energies": {"favours_the_defect": "most", "chemical_potentials_from_elements_at_0_K_eV": {"Ru": -0.78, "In": -0.04}, "in_equilibrium_with": ["solid RuIn₃ from the Materials Project", "solid RuP₂ from the Materials Project"]}, "unpaired_electrons": {"+1": 0, "0": 1, "-1": 0}, "capture_of_a_carrier": {"charge_before": 0, "captures": "hole", "zero_phonon_line_eV": 0.79, "relaxation_energy_eV": 0.17, "mean_phonon_energy_meV": 26, "huang_rhys_factor": 6.5, "classical_barrier_to_nonradiative_capture_eV": 0.55, "emission_peak_if_radiative_eV": 0.61, "emission_width_at_300_K_eV": 0.23}}, "structure": {"cell": {"a": 5.886}, "sites": [["In", "4a", 0, 0, 0], ["P", "4c", 0.25, 0.25, 0.25]], "relaxed_in": "r²SCAN+rVV10", "starting_structure": "a measured one from the Crystallography Open Database"}, "ground_state": {"method": "r²SCAN+rVV10", "program": "our DFT code", "energy_above_hull_meV_per_atom": 0, "magnetic_order": "none"}, "notes_on_the_results": {"notes": ["Aligned by the mean electrostatic potential, HSE06's valence-band top lies 0.23 eV below r²SCAN+rVV10's, and its conduction-band bottom 0.12 eV above r²SCAN+rVV10's, whose gap is 1.06 eV with the supercell's settings. Unless it is said below, a deep level stays put while those edges move, so its depth changes by that edge's shift.", "With r²SCAN+rVV10, VASP also relaxed the states that are stable or nearly so in a larger supercell, of 128 atoms whose images lie 16.6 Å apart, and corrected them likewise. That changed their energies by −0.09 eV at +1, +0.06 eV at 0, +0.07 eV at 0 with the hole trapped, +0.17 eV at −1 and +0.19 eV at −2. The results include those changes, while the structures, the relaxation that follows a capture and any other state's energy are the first cell's. Counting from the valence-band top, the first cell alone gave (+1/0) at 0.64 eV; (0/−1) at 1.17 eV. A still larger cell might move (+1/0) and (0/−1) by up to as much again, either way.", "At a charge of −1, it has 4 P at 2.28 Å, where In had 4 P at 2.55 Å. At a charge of 0, with one unpaired electron and 65% of the atoms' spin on one Ru, it has 4 P at 2.30 Å, where In had 4 P at 2.55 Å. At a charge of +1, it has 4 P at 2.30 Å, where In had 4 P at 2.55 Å.", "At a charge of 0 the defect can capture a hole from the valence-band top, which frees 0.79 eV. The atoms then move, by 2.4 amu^½ Å in mass-weighted distance, and give 0.17 eV to phonons, so the emission peaks at 0.61 eV. Of that relaxation, 0.04 eV is the correction for the cell's size, mostly for the ions' polarisation beyond it. The motion and its forces are only those within the cell. By the forces that set off that motion, the phonons' mean energy is 26 meV, and so the Huang–Rhys factor is 6.5. That makes the band 0.16 eV wide at half its height in the cold, and 0.23 eV at 300 K. The two states' parabolas cross 0.55 eV up, which is the classical barrier to capture without light. Any error in HSE06's gap passes into these energies. Stiff modes rule the phonons' mean energy, so the Huang–Rhys factor is a lower bound. In our tests in GaN, this method's emission peaks were 0.15 to 0.9 eV too low.", "With the Fermi level at the valence-band top, the formation energy is 7.77 eV at a charge of −3. By these runs that charge is never stable, and in a larger cell the defect may not keep it.", "The remaining notes are on the crystal's structure and ground state.", "At its size, the gap in r²SCAN+rVV10 is typically 20 to 40% too narrow, by our tests, and can be under half the real one."]}, "run_times": {"this_property": ["Our DFT code, r²SCAN single point, 2 runs (2 atoms): 2 s (6×6×6 k-mesh) and 3 s (9×9×9 k-mesh) on 4 vCPUs (Intel Xeon).", "Our DFT code, r²SCAN single point with band energies, 3 runs (2 atoms): from 4 s (7×7×7 k-mesh, bands at 4 k-points) to 7 s (6×6×6 k-mesh, bands at 45 k-points) on 4 vCPUs, summing to 17 s.", "Our DFT code, HSE06 single point with band energies (2 atoms, 7×7×7 k-mesh, bands at 2 k-points): 11 s on 16 vCPUs (AMD EPYC).", "Our DFT code, r²SCAN DFPT Γ-point phonons, permittivity and Born charges with their ground state (2 atoms, 432 k-points, 2,000-point k-mesh for the density and further k-points of its own for the field's response): 14 s on 4 vCPUs (AMD EPYC).", "pydefect, finite-size charge corrections, 30 runs: 2 to 3 s each on 4 vCPUs, summing to 63 s.", "Its runs, timed or not, include those on the perfect crystal, and any on an element, but not those behind its hull of competing phases."]}}